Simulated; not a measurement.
{"formula": "Cs2LiCl3", "space_group": "Cmcm", "property": "effective masses", "method": {"name": "r²SCAN+rVV10 without spin–orbit coupling or phonons, as the bare bands' conductivity masses, averaged over each edge's carriers at 300 K", "program": "The DFT code and BoltzTraP2 26.3.1", "known_error": "We have no test on bands as narrow as its holes', whose masses depend strongly on the functional, and whose real carriers often hop as small polarons, while in our tests the electrons' masses of 12 semiconductors were 8% off HSE06's."}, "notes": ["A carrier's mass is the harmonic mean over directions.", "The distance to the next band is the least at one k-point, among the states within 0.1 eV of the edge.", "Coordinates of k are in the reciprocal axes of the conventional cell.", "The remaining notes are on the crystal's structure and ground state.", "The gap of a halide in r²SCAN+rVV10 is typically 25 to 35% too narrow, by our tests."], "values": {"electron_mass_mₑ": 0.49, "electron_masses_by_direction_mₑ": {"along c": 0.43, "along a": 0.45, "along b": 0.64}, "electron_density_of_states_mass_mₑ": 0.48, "effective_density_of_conduction_states_at_300_K_per_cm3": 8.3e+18, "conduction_bottom_at": "Γ", "distance_to_the_next_conduction_band_eV": 0.2, "hole_mass_mₑ": 3.5, "hole_masses_by_direction_mₑ": {"along c": 1.5, "along a": 6.7, "along b": 27}, "hole_density_of_states_mass_mₑ": 5.1, "effective_density_of_valence_states_at_300_K_per_cm3": 2.9e+20, "valence_top_at": "zone-boundary point k = (0, 1, 0)", "distance_to_the_next_valence_band_eV": 0.0}, "structure": {"cell": {"a": 4.174, "b": 23.067, "c": 7.64}, "sites": [["Cs", "4c", 0, 0.0031, 0.25], ["Cs", "4c", 0, 0.8221, 0.25], ["Li", "4c", 0, 0.6483, 0.25], ["Cl", "4c", 0, 0.202, 0.25], ["Cl", "8f", 0, 0.4115, 0.4995]], "relaxed_in": "r²SCAN+rVV10", "starting_structure": "a calculated one from the Materials Project"}, "ground_state": {"method": "r²SCAN+rVV10", "program": "dft", "energy_above_hull_meV_per_atom": 9, "magnetic_order": "none"}, "notes_on_the_results": {"notes": ["The valence band comes within 0.02 eV of its top at Γ too."]}, "run_times": {"this_property": ["r²SCAN+rVV10 single point with band energies, 6 runs (12 atoms, 36 k-points): from 8 s (bands at 40 k-points) to 20 s (bands at 320 k-points) on 16 vCPUs (Intel Xeon), summing to 73 s.", "BoltzTraP2, band interpolation and Boltzmann transport (12 atoms, 13 bands, 405 irreducible k-points): 16 s on 4 vCPUs (AMD EPYC).", "Together these used 21 vCPU-minutes."]}}